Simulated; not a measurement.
{"formula": "RbBF4", "space_group": "Cmcm", "property": "relaxed structure and formation energy", "method": {"name": "r²SCAN", "program": "dft", "known_error": "On oxides and halides in our tests, it missed measured formation enthalpies by 0.07 eV per atom and volumes by 1% on average. Its competing phases and elements may have used any of our builds. Put on one zero, their energies agreed within 0.13 meV per atom in nine of ten, but about one magnetic run in fifty ended in another state."}, "notes": ["A learned potential took the relaxation's first steps, and DFT finished it. No distortion of lower symmetry was looked for, except any that an order of spins or orbitals brings, so the crystal may be unstable against one.", "The hull is built from a list of measured and predicted phases of these elements, in the same method. Most of those were relaxed by a learned potential and then loosely by DFT, which in a few left the potential's cell as it was.", "A label such as F1 counts that element's sites, in the structure's order.", "The formation energy is relative to bcc Rb, α-rhombohedral B and F₂ molecules.", "The gap of a halide in r²SCAN is typically 25 to 35% too narrow, by our tests."], "structure": {"cell": {"a": 7.726, "b": 7.054, "c": 7.932}, "sites": [["Rb", "4c", 0, 0.1825, 0.25], ["B", "4c", 0, 0.6808, 0.25], ["F", "8f", 0, 0.2032, 0.6064], ["F", "8g", 0.1476, 0.5651, 0.25]], "relaxed_in": "r²SCAN", "before_relaxation": {"source": "a guess, made by putting other elements into another crystal's structure, and relaxing or resizing it with learned potentials", "space_group": "Cmcm", "cell": {"a": 7.716, "b": 7.066, "c": 7.892}, "sites": [["Rb", "4c", 0, 0.1882, 0.25], ["B", "4c", 0, 0.6865, 0.25], ["F", "8f", 0, 0.1975, 0.6059], ["F", "8g", 0.1476, 0.5711, 0.25]]}}, "values": {"formation_energy_eV_per_atom": -3.228, "energy_above_hull_meV_per_atom": 27, "cohesive_energy_eV_per_atom": 4.97, "band_gap_eV": 8.44, "gap_is_direct": false, "least_direct_gap_eV": 8.47, "density_g_per_cm3": 2.65, "volume_Å3_per_atom": 18.01, "magnetic_order": "none", "dimensions_of_bonding": 3, "is_polar": false, "nearest_neighbours_Å": {"B–F": 1.4, "Rb–F": 2.83}, "neighbours": {"Rb": "8 F at 2.83 to 2.95 Å", "B": "4 F at 1.40 Å", "F1": "1 B at 1.40 Å and 2 Rb at 2.83 and 2.95 Å", "F2": "1 B at 1.40 Å and 2 Rb at 2.85 and 2.93 Å"}, "lowest_mixture_of_other_formulas": [{"formula": "BF3", "space_group": "P2_1/c", "share_of_atoms": 0.667, "formation_energy_eV_per_atom": -2.998, "structure_is_from": "the Materials Project"}, {"formula": "RbF", "space_group": "Fm-3m", "share_of_atoms": 0.333, "formation_energy_eV_per_atom": -2.87, "structure_is_from": "the Materials Project"}], "energy_above_that_mixture_meV_per_atom": -273}, "measured": ["Measured on RbBF4 (Pnma): formation enthalpy -1880 kJ/mol.", "Measured on RbBF4 (Pnma): formation enthalpy -1880 kJ/mol (298.15 K, National Bureau of Standards critical evaluation of thermochemical measurements).", "Measured on RbBF4 (Pnma): formation enthalpy -1880 kJ/mol, or -3.247 eV/atom.", "Measured on RbBF4 (Pnma): volume 15.61 Å³/atom (diffraction)."], "notes_on_the_results": {"notes": ["The crystal lies 27 meV per atom above another structure of this formula, a measured one (COD 9012413) in space group Pnma. That structure has a formation energy of −3.255 eV per atom and 15.2 Å³ per atom, and is listed with 24 atoms in its primitive cell. On its own mesh of k-points, that structure's gap is 8.9 eV in r²SCAN.", "The relaxed crystal is itself among the listed phases, one built by analogy with a form of NaBF₄.", "No moments survive from a start with parallel spins.", "The band gap is indirect, from the zone-boundary point k = (1, 0, 0.5) to Γ. The least direct gap lies at Γ. Here k is in the reciprocal axes of the conventional cell."]}, "run_times": {"relaxation_and_ground_state": ["The learned potential PET-MAD, first guess at the structure, which DFT may not use (12 atoms): 15 s on 4 vCPUs (Intel Xeon).", "r²SCAN single point, 2 runs (12 atoms): 15 s (48 k-points, spin-polarised) and 26 s (192 k-points) on 4 vCPUs (Intel Xeon).", "r²SCAN relaxation (12 atoms, 48 k-points, 5 steps): 14 s on 4 vCPUs (Intel Xeon).", "r²SCAN single point with band energies, 2 runs (12 atoms, 48 k-points): 10 s (bands at 14 k-points) and 16 s (bands at 56 k-points) on 4 vCPUs (Intel Xeon).", "Together these used 6.4 vCPU-minutes."]}}